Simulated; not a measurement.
{"material": "amorphous Al₀.₇Si₀.₃O₁.₆₅ on GaN", "family": "amorphous insulators on GaN and silicon carbide", "design": {"channel": "GaN", "host": "Al", "guest": "Si", "share": 0.3, "nitrogen": 0}, "what": "one periodic stack of amorphous Al₀.₇Si₀.₃O₁.₆₅ and GaN(0001), with two interfaces", "formula": "Al34Ga120H18N120O88Si14", "method": "Quenched from the melt with the learned potential PET-MAD, and partly relaxed in r²SCAN with the channel's inner planes held. The barriers use this stack's line-up, HSE06 edges for the channel, and dielectric-dependent PBE0 edges for the vibrating glass. The channel is two mirrored halves, whose backs are capped with hydrogen and face each other across a gap.", "check_against_measurements": {"summary": "Barriers for holes were compared with 18 photoemission values from three groups, mostly of simple oxides on GaN. A change of insulator within one group's values was 0.63 eV off, against 1.03 eV for predicting no change, but among the metal oxides alone it was hardly better than predicting no change. Barriers for electrons failed the same check (1.6 eV off, no better than no change), and oxynitrides, the interface's own dipole and the other properties are unchecked.", "properties": {"barrier for holes": {"bar": "missed, with an error in a change of 0.63 eV, where 0.5 was allowed and predicting no change gives 1.03", "least_change_taken_as_resolved": "0.65 eV"}}, "failed": {"barrier for electrons": "an error in a change of 1.63 eV, against a bar of 0.50 and 1.60 for predicting no change"}}, "known_limit": "Against 12 measured cases on GaN and SiC, ten of this method's conduction edges were within about 0.8 eV, as often high as low. MgO's was about 3 eV too low, and that of an oxide of Al and Ti 1.5 eV too high. So a change in the barrier for electrons between insulators was no better than predicting none.", "caveats": ["By our own rule, a cell is partly crystallised if its cations' strongest Bragg peak is over half a perfect crystal's. Glassy ones have 0.15 to 0.4 of it, and some lie between.", "The hybrid's gaps of these glasses can miss those of real films by about 2 eV either way. Silica's is 9.9 eV against a measured 8.9 (Afanas'ev and Stesmans, 2000), and MgO's barriers on GaN are 2.3 eV for holes and 0.1 for electrons, against a measured 1.2 and 2.8 (Supardan and colleagues, 2019)."], "against_photoemission": "This very pair wasn't compared. In the check's Al₂O₃ on GaN, the insulator's conduction edge over the channel's valence edge is 0.13 eV above the median of 3 series of measurements (whose values span 0.8 eV), and the barrier for holes is within 0.1 eV of the median of 2 series of measurements (whose values span 0.8 eV). This design may miss by another amount.", "quench_ps": 13.8, "partly_crystallised": false, "strongest_bragg_peak_of_the_cations": 0.222, "barriers_ev": {"electrons": 3.407, "holes": 1.306}, "r2scan_gap_at_one_k_point_ev": 1.68, "largest_force_left_ev_angstrom": 0.117, "structure_from_learned_potential": {"lattice_angstrom": [[9.567, 5.524, 0.0], [-9.567, 5.524, 0.0], [0.0, 0.0, 47.17]], "sites_fractional": [["Ga", 0.002, 0.4959, 0.5926], ["Ga", 0.1633, 0.8304, 0.5951], ["Ga", 0.0018, 0.0025, 0.5955], ["Ga", 0.1696, 0.3312, 0.5949], ["Ga", 0.3357, 0.6642, 0.593], ["Ga", 0.3289, 0.1621, 0.5945], ["Ga", 0.5017, 0.4972, 0.5944], ["Ga", 0.6709, 0.8372, 0.5939], ["Ga", 0.5005, 0.0026, 0.5944], ["Ga", 0.6635, 0.3251, 0.5943], ["Ga", 0.8334, 0.6616, 0.5939], ["Ga", 0.8379, 0.1688, 0.5943], ["N", 0.1703, 0.6665, 0.5806], ["N", 0.3319, 0.9949, 0.5813], ["N", 0.1644, 0.1651, 0.5801], ["N", 0.3364, 0.4977, 0.5807], ["N", 0.502, 0.8361, 0.5814], ["N", 0.4994, 0.3301, 0.5813], ["N", 0.6677, 0.6667, 0.5821], ["N", 0.8358, 0.9997, 0.5804], ["N", 0.6674, 0.1647, 0.5809], ["N", 0.8296, 0.4932, 0.5804], ["N", 0.9964, 0.833, 0.5814], ["N", 0.0056, 0.3327, 0.5804], ["Ga", 0.1674, 0.6672, 0.5395], ["Ga", 0.3329, 0.9991, 0.5399], ["Ga", 0.1659, 0.1664, 0.5396], ["Ga", 0.3332, 0.499, 0.5395], ["Ga", 0.5004, 0.8342, 0.5397], ["Ga", 0.4997, 0.3327, 0.5398], ["Ga", 0.6669, 0.6668, 0.5399], ["Ga", 0.8345, 0.0002, 0.5396], ["Ga", 0.667, 0.1665, 0.5395], ["Ga", 0.8325, 0.4987, 0.5394], ["Ga", 0.9997, 0.8341, 0.54], ["Ga", 0.0012, 0.333, 0.5395], ["N", 0.0, 0.5, 0.5262], ["N", 0.1667, 0.8333, 0.5262], ["N", 0.0, 0.0, 0.5262], ["N", 0.1667, 0.3333, 0.5262], ["N", 0.3333, 0.6667, 0.5262], ["N", 0.3333, 0.1667, 0.5262], ["N", 0.5, 0.5, 0.5262], ["N", 0.6667, 0.8333, 0.5262], ["N", 0.5, 0.0, 0.5262], ["N", 0.6667, 0.3333, 0.5262], ["N", 0.8333, 0.6667, 0.5262], ["N", 0.8333, 0.1667, 0.5262], ["Ga", 0.0, 0.5, 0.4847], ["Ga", 0.1667, 0.8333, 0.4847], ["Ga", 0.0, 0.0, 0.4847], ["Ga", 0.1667, 0.3333, 0.4847], ["Ga", 0.3333, 0.6667, 0.4847], ["Ga", 0.3333, 0.1667, 0.4847], ["Ga", 0.5, 0.5, 0.4847], ["Ga", 0.6667, 0.8333, 0.4847], ["Ga", 0.5, 0.0, 0.4847], ["Ga", 0.6667, 0.3333, 0.4847], ["Ga", 0.8333, 0.6667, 0.4847], ["Ga", 0.8333, 0.1667, 0.4847], ["N", 0.1667, 0.6667, 0.4711], ["N", 0.3333, 1.0, 0.4711], ["N", 0.1667, 0.1667, 0.4711], ["N", 0.3333, 0.5, 0.4711], ["N", 0.5, 0.8333, 0.4711], ["N", 0.5, 0.3333, 0.4711], ["N", 0.6667, 0.6667, 0.4711], ["N", 0.8333, 1.0, 0.4711], ["N", 0.6667, 0.1667, 0.4711], ["N", 0.8333, 0.5, 0.4711], ["N", 0.0, 0.8333, 0.4711], ["N", 1.0, 0.3333, 0.4711], ["Ga", 0.1667, 0.6667, 0.4296], ["Ga", 0.3333, 1.0, 0.4296], ["Ga", 0.1667, 0.1667, 0.4296], ["Ga", 0.3333, 0.5, 0.4296], ["Ga", 0.5, 0.8333, 0.4296], ["Ga", 0.5, 0.3333, 0.4296], ["Ga", 0.6667, 0.6667, 0.4296], ["Ga", 0.8333, 1.0, 0.4296], ["Ga", 0.6667, 0.1667, 0.4296], ["Ga", 0.8333, 0.5, 0.4296], ["Ga", 0.0, 0.8333, 0.4296], ["Ga", 1.0, 0.3333, 0.4296], ["N", 0.0, 0.5, 0.4161], ["N", 0.1667, 0.8333, 0.4161], ["N", 0.0, 0.0, 0.4161], ["N", 0.1667, 0.3333, 0.4161], ["N", 0.3333, 0.6667, 0.4161], ["N", 0.3333, 0.1667, 0.4161], ["N", 0.5, 0.5, 0.4161], ["N", 0.6667, 0.8333, 0.4161], ["N", 0.5, 0.0, 0.4161], ["N", 0.6667, 0.3333, 0.4161], ["N", 0.8333, 0.6667, 0.4161], ["N", 0.8333, 0.1667, 0.4161], ["Ga", 0.0, 0.5, 0.3746], ["Ga", 0.1667, 0.8333, 0.3746], ["Ga", 0.0, 0.0, 0.3746], ["Ga", 0.1667, 0.3333, 0.3746], ["Ga", 0.3333, 0.6667, 0.3746], ["Ga", 0.3333, 0.1667, 0.3746], ["Ga", 0.5, 0.5, 0.3746], ["Ga", 0.6667, 0.8333, 0.3746], ["Ga", 0.5, 0.0, 0.3746], ["Ga", 0.6667, 0.3333, 0.3746], ["Ga", 0.8333, 0.6667, 0.3746], ["Ga", 0.8333, 0.1667, 0.3746], ["N", 0.1667, 0.6667, 0.361], ["N", 0.3333, 1.0, 0.361], ["N", 0.1667, 0.1667, 0.361], ["N", 0.3333, 0.5, 0.361], ["N", 0.5, 0.8333, 0.361], ["N", 0.5, 0.3333, 0.361], ["N", 0.6667, 0.6667, 0.361], ["N", 0.8333, 1.0, 0.361], ["N", 0.6667, 0.1667, 0.361], ["N", 0.8333, 0.5, 0.361], ["N", 0.0, 0.8333, 0.361], ["N", 1.0, 0.3333, 0.361], ["H", 0.3333, 1.0, 0.3394], ["H", 0.1667, 0.1667, 0.3394], ["H", 0.3333, 0.5, 0.3394], ["H", 0.5, 0.8333, 0.3394], ["H", 0.6667, 0.6667, 0.3394], ["H", 0.6667, 0.1667, 0.3394], ["H", 0.8333, 0.5, 0.3394], ["H", 0.0, 0.8333, 0.3394], ["H", 1.0, 0.3333, 0.3394], ["Ga", 0.002, 0.5052, 0.9998], ["Ga", 0.1714, 0.8386, 0.002], ["Ga", 0.0079, 0.0127, 0.0004], ["Ga", 0.1668, 0.342, 0.0015], ["Ga", 0.3359, 0.6724, 0.9993], ["Ga", 0.3341, 0.1708, 0.0001], ["Ga", 0.4987, 0.5055, 0.9953], ["Ga", 0.6732, 0.8337, 0.9993], ["Ga", 0.497, 0.9992, 0.0018], ["Ga", 0.6664, 0.336, 0.0011], ["Ga", 0.8413, 0.6712, 0.0001], ["Ga", 0.8275, 0.1639, 0.0035], ["N", 0.1694, 0.6701, 0.0144], ["N", 0.3347, 0.0043, 0.0146], ["N", 0.1709, 0.1762, 0.0143], ["N", 0.3339, 0.5064, 0.0141], ["N", 0.5064, 0.8355, 0.0126], ["N", 0.5002, 0.3401, 0.012], ["N", 0.6697, 0.6669, 0.012], ["N", 0.8353, 0.9996, 0.0146], ["N", 0.6618, 0.1676, 0.0149], ["N", 0.8335, 0.5021, 0.0137], ["N", 0.0054, 0.8429, 0.0136], ["N", 0.9942, 0.3346, 0.0136], ["Ga", 0.1675, 0.6666, 0.0553], ["Ga", 0.3334, 0.0008, 0.0556], ["Ga", 0.1673, 0.1679, 0.0553], ["Ga", 0.3343, 0.5012, 0.0548], ["Ga", 0.5008, 0.8327, 0.0548], ["Ga", 0.4997, 0.3352, 0.0542], ["Ga", 0.6662, 0.6657, 0.054], ["Ga", 0.8335, 0.9989, 0.0556], ["Ga", 0.6657, 0.1669, 0.0559], ["Ga", 0.8336, 0.5004, 0.0551], ["Ga", 0.0006, 0.8348, 0.0551], ["Ga", 0.9998, 0.3342, 0.0553], ["N", 0.0, 0.5, 0.0686], ["N", 0.1667, 0.8333, 0.0686], ["N", 0.0, 0.0, 0.0686], ["N", 0.1667, 0.3333, 0.0686], ["N", 0.3333, 0.6667, 0.0686], ["N", 0.3333, 0.1667, 0.0686], ["N", 0.5, 0.5, 0.0686], ["N", 0.6667, 0.8333, 0.0686], ["N", 0.5, 0.0, 0.0686], ["N", 0.6667, 0.3333, 0.0686], ["N", 0.8333, 0.6667, 0.0686], ["N", 0.8333, 0.1667, 0.0686], ["Ga", 0.0, 0.5, 0.1101], ["Ga", 0.1667, 0.8333, 0.1101], ["Ga", 0.0, 0.0, 0.1101], ["Ga", 0.1667, 0.3333, 0.1101], ["Ga", 0.3333, 0.6667, 0.1101], ["Ga", 0.3333, 0.1667, 0.1101], ["Ga", 0.5, 0.5, 0.1101], ["Ga", 0.6667, 0.8333, 0.1101], ["Ga", 0.5, 0.0, 0.1101], ["Ga", 0.6667, 0.3333, 0.1101], ["Ga", 0.8333, 0.6667, 0.1101], ["Ga", 0.8333, 0.1667, 0.1101], ["N", 0.1667, 0.6667, 0.1237], ["N", 0.3333, 1.0, 0.1237], ["N", 0.1667, 0.1667, 0.1237], ["N", 0.3333, 0.5, 0.1237], ["N", 0.5, 0.8333, 0.1237], ["N", 0.5, 0.3333, 0.1237], ["N", 0.6667, 0.6667, 0.1237], ["N", 0.8333, 1.0, 0.1237], ["N", 0.6667, 0.1667, 0.1237], ["N", 0.8333, 0.5, 0.1237], ["N", 0.0, 0.8333, 0.1237], ["N", 1.0, 0.3333, 0.1237], ["Ga", 0.1667, 0.6667, 0.1652], ["Ga", 0.3333, 1.0, 0.1652], ["Ga", 0.1667, 0.1667, 0.1652], ["Ga", 0.3333, 0.5, 0.1652], ["Ga", 0.5, 0.8333, 0.1652], ["Ga", 0.5, 0.3333, 0.1652], ["Ga", 0.6667, 0.6667, 0.1652], ["Ga", 0.8333, 1.0, 0.1652], ["Ga", 0.6667, 0.1667, 0.1652], ["Ga", 0.8333, 0.5, 0.1652], ["Ga", 0.0, 0.8333, 0.1652], ["Ga", 1.0, 0.3333, 0.1652], ["N", 0.0, 0.5, 0.1787], ["N", 0.1667, 0.8333, 0.1787], ["N", 0.0, 0.0, 0.1787], ["N", 0.1667, 0.3333, 0.1787], ["N", 0.3333, 0.6667, 0.1787], ["N", 0.3333, 0.1667, 0.1787], ["N", 0.5, 0.5, 0.1787], ["N", 0.6667, 0.8333, 0.1787], ["N", 0.5, 0.0, 0.1787], ["N", 0.6667, 0.3333, 0.1787], ["N", 0.8333, 0.6667, 0.1787], ["N", 0.8333, 0.1667, 0.1787], ["Ga", 0.0, 0.5, 0.2202], ["Ga", 0.1667, 0.8333, 0.2202], ["Ga", 0.0, 0.0, 0.2202], ["Ga", 0.1667, 0.3333, 0.2202], ["Ga", 0.3333, 0.6667, 0.2202], ["Ga", 0.3333, 0.1667, 0.2202], ["Ga", 0.5, 0.5, 0.2202], ["Ga", 0.6667, 0.8333, 0.2202], ["Ga", 0.5, 0.0, 0.2202], ["Ga", 0.6667, 0.3333, 0.2202], ["Ga", 0.8333, 0.6667, 0.2202], ["Ga", 0.8333, 0.1667, 0.2202], ["N", 0.1667, 0.6667, 0.2338], ["N", 0.3333, 1.0, 0.2338], ["N", 0.1667, 0.1667, 0.2338], ["N", 0.3333, 0.5, 0.2338], ["N", 0.5, 0.8333, 0.2338], ["N", 0.5, 0.3333, 0.2338], ["N", 0.6667, 0.6667, 0.2338], ["N", 0.8333, 1.0, 0.2338], ["N", 0.6667, 0.1667, 0.2338], ["N", 0.8333, 0.5, 0.2338], ["N", 0.0, 0.8333, 0.2338], ["N", 1.0, 0.3333, 0.2338], ["H", 0.3333, 1.0, 0.2554], ["H", 0.1667, 0.1667, 0.2554], ["H", 0.3333, 0.5, 0.2554], ["H", 0.5, 0.8333, 0.2554], ["H", 0.6667, 0.6667, 0.2554], ["H", 0.6667, 0.1667, 0.2554], ["H", 0.8333, 0.5, 0.2554], ["H", 0.0, 0.8333, 0.2554], ["H", 1.0, 0.3333, 0.2554], ["O", 0.239, 0.2703, 0.9232], ["O", 0.1942, 0.1575, 0.6847], ["O", 0.7634, 0.4461, 0.9147], ["O", 0.4799, 0.9885, 0.9615], ["Al", 0.5504, 0.5873, 0.792], ["Al", 0.776, 0.5691, 0.8894], ["Al", 0.8289, 0.2964, 0.8415], ["Al", 0.6529, 0.4692, 0.6489], ["O", 0.4704, 0.1268, 0.871], ["O", 0.6565, 0.5496, 0.7341], ["O", 0.3855, 0.664, 0.6311], ["Al", 0.9014, 0.5597, 0.8313], ["Si", 0.561, 0.1503, 0.6576], ["O", 0.8442, 0.1688, 0.6318], ["O", 0.2284, 0.5088, 0.913], ["O", 0.4797, 0.8025, 0.6805], ["Al", 0.3047, 0.3206, 0.7516], ["Al", 0.5414, 0.304, 0.8564], ["O", 0.4489, 0.6417, 0.8803], ["O", 0.9957, 0.5452, 0.9626], ["O", 0.9232, 0.1444, 0.9207], ["O", 0.1767, 0.1575, 0.7673], ["O", 0.3434, 0.8611, 0.7676], ["O", 0.0061, 0.0739, 0.9628], ["O", 0.7236, 0.3727, 0.8425], ["Al", 0.0954, 0.438, 0.8009], ["O", 0.9969, 0.0352, 0.6354], ["O", 0.2728, 0.0684, 0.9089], ["O", 0.3698, 0.6806, 0.7323], ["O", 0.8691, 0.2181, 0.7198], ["Al", 0.1065, 0.709, 0.8812], ["O", 0.925, 0.9697, 0.737], ["O", 0.7138, 0.7537, 0.8501], ["O", 0.234, 0.584, 0.7896], ["O", 0.861, 0.2327, 0.8714], ["O", 0.658, 0.3106, 0.7608], ["O", 0.6016, 0.0098, 0.7198], ["O", 0.6856, 0.474, 0.6838], ["O", 0.5155, 0.4961, 0.6351], ["Si", 0.801, 0.1211, 0.896], ["O", 0.2895, 0.127, 0.6309], ["O", 0.9716, 0.3774, 0.7703], ["Al", 0.3236, 0.1428, 0.7022], ["O", 0.5161, 0.7137, 0.7785], ["O", 0.9587, 0.1313, 0.7925], ["O", 0.0829, 0.4915, 0.7116], ["O", 0.7852, 0.0048, 0.833], ["Al", 0.358, 0.5004, 0.6485], ["O", 0.6661, 0.5185, 0.9601], ["O", 0.1935, 0.8923, 0.8661], ["O", 0.1292, 0.0493, 0.8175], ["O", 0.3256, 0.693, 0.9592], ["O", 0.8223, 0.6051, 0.6334], ["Si", 0.7646, 0.5879, 0.7086], ["O", 0.9637, 0.9481, 0.8628], ["O", 0.7065, 0.9783, 0.7776], ["O", 0.2018, 0.6369, 0.8696], ["Al", 0.3017, 0.527, 0.9455], ["O", 0.1637, 0.7464, 0.7201], ["O", 0.9824, 0.446, 0.8274], ["O", 0.4829, 0.5446, 0.8263], ["O", 0.0514, 0.8371, 0.7649], ["O", 0.4517, 0.5418, 0.9607], ["Al", 0.815, 0.8834, 0.7092], ["O", 0.9976, 0.5044, 0.6306], ["Si", 0.2789, 0.5531, 0.8804], ["O", 0.6964, 0.1725, 0.6752], ["Si", 0.8064, 0.9135, 0.8583], ["Al", 0.071, 0.9127, 0.8421], ["Al", 0.6872, 0.8246, 0.7644], ["O", 0.9809, 0.7519, 0.8216], ["Al", 0.3351, 0.8466, 0.9431], ["O", 0.3952, 0.2784, 0.8382], ["O", 0.7668, 0.1022, 0.9663], ["O", 0.1779, 0.8239, 0.9619], ["Al", 0.015, 0.3448, 0.7361], ["Si", 0.3296, 0.1986, 0.9303], ["O", 0.6778, 0.8724, 0.6333], ["Al", 0.5142, 0.8277, 0.7155], ["Si", 0.647, 0.3946, 0.9385], ["O", 0.7274, 0.8352, 0.9591], ["O", 0.2291, 0.0093, 0.7289], ["O", 0.3112, 0.1447, 0.9626], ["Si", 0.035, 0.6114, 0.7082], ["O", 0.2354, 0.4189, 0.8602], ["O", 0.1871, 0.3259, 0.8077], ["O", 0.6558, 0.8075, 0.7278], ["Al", 0.266, 0.5288, 0.7128], ["Al", 0.5081, 0.8347, 0.6463], ["O", 0.7759, 0.21, 0.8073], ["O", 0.4057, 0.2821, 0.728], ["Al", 0.3258, 0.3847, 0.8348], ["Al", 0.9071, 0.7151, 0.7865], ["Al", 0.0881, 0.2315, 0.9395], ["O", 0.7538, 0.9629, 0.8863], ["O", 0.6768, 0.119, 0.9138], ["Al", 0.6392, 0.1248, 0.9483], ["O", 0.8286, 0.7449, 0.6962], ["Al", 0.7392, 0.6896, 0.9439], ["Al", 0.1752, 0.1628, 0.6489], ["O", 0.4944, 0.3066, 0.9245], ["O", 0.888, 0.5641, 0.7239], ["Si", 0.0273, 0.691, 0.9488], ["O", 0.4583, 0.4258, 0.7726], ["O", 0.1008, 0.7834, 0.6313], ["O", 0.2171, 0.3389, 0.6335], ["O", 0.0559, 0.7067, 0.916], ["Al", 0.565, 0.3833, 0.748], ["O", 0.3546, 0.8909, 0.9072], ["O", 0.1519, 0.3752, 0.9632], ["O", 0.8516, 0.5332, 0.7936], ["Al", 0.3602, 0.7148, 0.7702], ["Al", 0.8356, 0.025, 0.6471], ["Si", 0.7984, 0.0732, 0.8024], ["O", 0.8031, 0.008, 0.685], ["Al", 0.8382, 0.011, 0.9485], ["Al", 0.2162, 0.861, 0.7478], ["O", 0.9073, 0.7288, 0.9608], ["Al", 0.0822, 0.9944, 0.7469], ["O", 0.0001, 0.6294, 0.6763], ["O", 0.1955, 0.3792, 0.7374], ["Si", 0.9866, 0.6331, 0.6431], ["Si", 0.3371, 0.0027, 0.8869], ["Si", 0.112, 0.1583, 0.7992], ["O", 0.6089, 0.4824, 0.8715], ["O", 0.7435, 0.715, 0.7832], ["Al", 0.8034, 0.3588, 0.7805], ["O", 0.9277, 0.6145, 0.8677], ["O", 0.6606, 0.2858, 0.9614], ["O", 0.4457, 0.1363, 0.6794], ["O", 0.3337, 0.4979, 0.6836], ["O", 0.6187, 0.2955, 0.6357], ["O", 0.5107, 0.0048, 0.6359], ["Al", 0.562, 0.6109, 0.8607], ["O", 0.7618, 0.6964, 0.9085], ["Si", 0.738, 0.1076, 0.7019]]}, "structure_after_r2scan": {"lattice_angstrom": [[9.567, 5.524, 0.0], [-9.567, 5.524, 0.0], [0.0, 0.0, 47.17]], "sites_fractional": [["Ga", 0.0003, 0.4939, 0.5931], ["Ga", 0.1614, 0.8279, 0.5957], ["Ga", 0.0005, 0.001, 0.5958], ["Ga", 0.1689, 0.3299, 0.5954], ["Ga", 0.3346, 0.6623, 0.5937], ["Ga", 0.3277, 0.1606, 0.595], ["Ga", 0.5007, 0.4954, 0.5951], ["Ga", 0.6699, 0.8354, 0.5945], ["Ga", 0.4991, 0.0007, 0.595], ["Ga", 0.6625, 0.3232, 0.595], ["Ga", 0.8325, 0.6594, 0.5945], ["Ga", 0.8365, 0.1667, 0.5949], ["N", 0.1693, 0.6645, 0.5809], ["N", 0.3304, 0.993, 0.5817], ["N", 0.1633, 0.1638, 0.5804], ["N", 0.3359, 0.4964, 0.581], ["N", 0.5011, 0.8343, 0.5817], ["N", 0.4989, 0.3286, 0.5817], ["N", 0.667, 0.6648, 0.5825], ["N", 0.8345, 0.9978, 0.5807], ["N", 0.666, 0.1628, 0.5813], ["N", 0.8281, 0.4912, 0.5807], ["N", 0.9949, 0.8311, 0.5817], ["N", 0.0044, 0.331, 0.5809], ["Ga", 0.1674, 0.6671, 0.5399], ["Ga", 0.3328, 0.9989, 0.5403], ["Ga", 0.1657, 0.1663, 0.5398], ["Ga", 0.3331, 0.4988, 0.5398], ["Ga", 0.5003, 0.8342, 0.54], ["Ga", 0.4997, 0.3326, 0.5402], ["Ga", 0.6669, 0.6667, 0.5403], ["Ga", 0.8345, 0.0001, 0.5399], ["Ga", 0.6668, 0.1664, 0.5399], ["Ga", 0.8323, 0.4986, 0.5396], ["Ga", 0.9995, 0.8341, 0.5403], ["Ga", 0.0012, 0.3329, 0.5399], ["N", 0.0, 0.5, 0.5262], ["N", 0.1667, 0.8333, 0.5262], ["N", 0.0, 0.0, 0.5262], ["N", 0.1667, 0.3333, 0.5262], ["N", 0.3333, 0.6667, 0.5262], ["N", 0.3333, 0.1667, 0.5262], ["N", 0.5, 0.5, 0.5262], ["N", 0.6667, 0.8333, 0.5262], ["N", 0.5, 0.0, 0.5262], ["N", 0.6667, 0.3333, 0.5262], ["N", 0.8333, 0.6667, 0.5262], ["N", 0.8333, 0.1667, 0.5262], ["Ga", 0.0, 0.5, 0.4847], ["Ga", 0.1667, 0.8333, 0.4847], ["Ga", 0.0, 0.0, 0.4847], ["Ga", 0.1667, 0.3333, 0.4847], ["Ga", 0.3333, 0.6667, 0.4847], ["Ga", 0.3333, 0.1667, 0.4847], ["Ga", 0.5, 0.5, 0.4847], ["Ga", 0.6667, 0.8333, 0.4847], ["Ga", 0.5, 0.0, 0.4847], ["Ga", 0.6667, 0.3333, 0.4847], ["Ga", 0.8333, 0.6667, 0.4847], ["Ga", 0.8333, 0.1667, 0.4847], ["N", 0.1667, 0.6667, 0.4711], ["N", 0.3333, 1.0, 0.4711], ["N", 0.1667, 0.1667, 0.4711], ["N", 0.3333, 0.5, 0.4711], ["N", 0.5, 0.8333, 0.4711], ["N", 0.5, 0.3333, 0.4711], ["N", 0.6667, 0.6667, 0.4711], ["N", 0.8333, 1.0, 0.4711], ["N", 0.6667, 0.1667, 0.4711], ["N", 0.8333, 0.5, 0.4711], ["N", 0.0, 0.8333, 0.4711], ["N", 1.0, 0.3333, 0.4711], ["Ga", 0.1667, 0.6667, 0.4296], ["Ga", 0.3333, 1.0, 0.4296], ["Ga", 0.1667, 0.1667, 0.4296], ["Ga", 0.3333, 0.5, 0.4296], ["Ga", 0.5, 0.8333, 0.4296], ["Ga", 0.5, 0.3333, 0.4296], ["Ga", 0.6667, 0.6667, 0.4296], ["Ga", 0.8333, 1.0, 0.4296], ["Ga", 0.6667, 0.1667, 0.4296], ["Ga", 0.8333, 0.5, 0.4296], ["Ga", 0.0, 0.8333, 0.4296], ["Ga", 1.0, 0.3333, 0.4296], ["N", 0.0, 0.5, 0.4161], ["N", 0.1667, 0.8333, 0.4161], ["N", 0.0, 0.0, 0.4161], ["N", 0.1667, 0.3333, 0.4161], ["N", 0.3333, 0.6667, 0.4161], ["N", 0.3333, 0.1667, 0.4161], ["N", 0.5, 0.5, 0.4161], ["N", 0.6667, 0.8333, 0.4161], ["N", 0.5, 0.0, 0.4161], ["N", 0.6667, 0.3333, 0.4161], ["N", 0.8333, 0.6667, 0.4161], ["N", 0.8333, 0.1667, 0.4161], ["Ga", 0.0, 0.5, 0.3746], ["Ga", 0.1667, 0.8333, 0.3746], ["Ga", 0.0, 0.0, 0.3746], ["Ga", 0.1667, 0.3333, 0.3746], ["Ga", 0.3333, 0.6667, 0.3746], ["Ga", 0.3333, 0.1667, 0.3746], ["Ga", 0.5, 0.5, 0.3746], ["Ga", 0.6667, 0.8333, 0.3746], ["Ga", 0.5, 0.0, 0.3746], ["Ga", 0.6667, 0.3333, 0.3746], ["Ga", 0.8333, 0.6667, 0.3746], ["Ga", 0.8333, 0.1667, 0.3746], ["N", 0.1667, 0.6667, 0.361], ["N", 0.3333, 1.0, 0.361], ["N", 0.1667, 0.1667, 0.361], ["N", 0.3333, 0.5, 0.361], ["N", 0.5, 0.8333, 0.361], ["N", 0.5, 0.3333, 0.361], ["N", 0.6667, 0.6667, 0.361], ["N", 0.8333, 1.0, 0.361], ["N", 0.6667, 0.1667, 0.361], ["N", 0.8333, 0.5, 0.361], ["N", 0.0, 0.8333, 0.361], ["N", 1.0, 0.3333, 0.361], ["H", 0.3333, 1.0, 0.3394], ["H", 0.1667, 0.1667, 0.3394], ["H", 0.3333, 0.5, 0.3394], ["H", 0.5, 0.8333, 0.3394], ["H", 0.6667, 0.6667, 0.3394], ["H", 0.6667, 0.1667, 0.3394], ["H", 0.8333, 0.5, 0.3394], ["H", 0.0, 0.8333, 0.3394], ["H", 1.0, 0.3333, 0.3394], ["Ga", 0.0023, 0.5057, 0.9996], ["Ga", 0.1708, 0.8386, 0.0017], ["Ga", 0.008, 0.0126, 0.0001], ["Ga", 0.1669, 0.3413, 0.0012], ["Ga", 0.3355, 0.6721, 0.9992], ["Ga", 0.3344, 0.1706, 0.9999], ["Ga", 0.4985, 0.5054, 0.9951], ["Ga", 0.6731, 0.834, 0.9992], ["Ga", 0.4973, 0.9995, 0.0016], ["Ga", 0.6667, 0.336, 0.0007], ["Ga", 0.8402, 0.6702, 0.9998], ["Ga", 0.8279, 0.1636, 0.0031], ["N", 0.1696, 0.6708, 0.0143], ["N", 0.3346, 0.0039, 0.0144], ["N", 0.1711, 0.1758, 0.0141], ["N", 0.3335, 0.5063, 0.014], ["N", 0.5061, 0.8357, 0.0126], ["N", 0.5008, 0.3399, 0.0119], ["N", 0.6698, 0.6673, 0.012], ["N", 0.8357, 0.9995, 0.0145], ["N", 0.6624, 0.1678, 0.0147], ["N", 0.8335, 0.5021, 0.0136], ["N", 0.0045, 0.8421, 0.0134], ["N", 0.9945, 0.3348, 0.0134], ["Ga", 0.1675, 0.6667, 0.0551], ["Ga", 0.3333, 0.0007, 0.0554], ["Ga", 0.1673, 0.168, 0.0551], ["Ga", 0.3341, 0.5012, 0.0546], ["Ga", 0.5008, 0.8327, 0.0546], ["Ga", 0.4997, 0.3352, 0.0539], ["Ga", 0.6662, 0.6658, 0.0539], ["Ga", 0.8335, 0.9988, 0.0554], ["Ga", 0.6656, 0.1669, 0.0557], ["Ga", 0.8335, 0.5004, 0.0549], ["Ga", 0.0006, 0.8348, 0.0549], ["Ga", 0.9998, 0.3343, 0.055], ["N", 0.0, 0.5, 0.0686], ["N", 0.1667, 0.8333, 0.0686], ["N", 0.0, 0.0, 0.0686], ["N", 0.1667, 0.3333, 0.0686], ["N", 0.3333, 0.6667, 0.0686], ["N", 0.3333, 0.1667, 0.0686], ["N", 0.5, 0.5, 0.0686], ["N", 0.6667, 0.8333, 0.0686], ["N", 0.5, 0.0, 0.0686], ["N", 0.6667, 0.3333, 0.0686], ["N", 0.8333, 0.6667, 0.0686], ["N", 0.8333, 0.1667, 0.0686], ["Ga", 0.0, 0.5, 0.1101], ["Ga", 0.1667, 0.8333, 0.1101], ["Ga", 0.0, 0.0, 0.1101], ["Ga", 0.1667, 0.3333, 0.1101], ["Ga", 0.3333, 0.6667, 0.1101], ["Ga", 0.3333, 0.1667, 0.1101], ["Ga", 0.5, 0.5, 0.1101], ["Ga", 0.6667, 0.8333, 0.1101], ["Ga", 0.5, 0.0, 0.1101], ["Ga", 0.6667, 0.3333, 0.1101], ["Ga", 0.8333, 0.6667, 0.1101], ["Ga", 0.8333, 0.1667, 0.1101], ["N", 0.1667, 0.6667, 0.1237], ["N", 0.3333, 1.0, 0.1237], ["N", 0.1667, 0.1667, 0.1237], ["N", 0.3333, 0.5, 0.1237], ["N", 0.5, 0.8333, 0.1237], ["N", 0.5, 0.3333, 0.1237], ["N", 0.6667, 0.6667, 0.1237], ["N", 0.8333, 1.0, 0.1237], ["N", 0.6667, 0.1667, 0.1237], ["N", 0.8333, 0.5, 0.1237], ["N", 0.0, 0.8333, 0.1237], ["N", 1.0, 0.3333, 0.1237], ["Ga", 0.1667, 0.6667, 0.1652], ["Ga", 0.3333, 1.0, 0.1652], ["Ga", 0.1667, 0.1667, 0.1652], ["Ga", 0.3333, 0.5, 0.1652], ["Ga", 0.5, 0.8333, 0.1652], ["Ga", 0.5, 0.3333, 0.1652], ["Ga", 0.6667, 0.6667, 0.1652], ["Ga", 0.8333, 1.0, 0.1652], ["Ga", 0.6667, 0.1667, 0.1652], ["Ga", 0.8333, 0.5, 0.1652], ["Ga", 0.0, 0.8333, 0.1652], ["Ga", 1.0, 0.3333, 0.1652], ["N", 0.0, 0.5, 0.1787], ["N", 0.1667, 0.8333, 0.1787], ["N", 0.0, 0.0, 0.1787], ["N", 0.1667, 0.3333, 0.1787], ["N", 0.3333, 0.6667, 0.1787], ["N", 0.3333, 0.1667, 0.1787], ["N", 0.5, 0.5, 0.1787], ["N", 0.6667, 0.8333, 0.1787], ["N", 0.5, 0.0, 0.1787], ["N", 0.6667, 0.3333, 0.1787], ["N", 0.8333, 0.6667, 0.1787], ["N", 0.8333, 0.1667, 0.1787], ["Ga", 0.0, 0.5, 0.2202], ["Ga", 0.1667, 0.8333, 0.2202], ["Ga", 0.0, 0.0, 0.2202], ["Ga", 0.1667, 0.3333, 0.2202], ["Ga", 0.3333, 0.6667, 0.2202], ["Ga", 0.3333, 0.1667, 0.2202], ["Ga", 0.5, 0.5, 0.2202], ["Ga", 0.6667, 0.8333, 0.2202], ["Ga", 0.5, 0.0, 0.2202], ["Ga", 0.6667, 0.3333, 0.2202], ["Ga", 0.8333, 0.6667, 0.2202], ["Ga", 0.8333, 0.1667, 0.2202], ["N", 0.1667, 0.6667, 0.2338], ["N", 0.3333, 1.0, 0.2338], ["N", 0.1667, 0.1667, 0.2338], ["N", 0.3333, 0.5, 0.2338], ["N", 0.5, 0.8333, 0.2338], ["N", 0.5, 0.3333, 0.2338], ["N", 0.6667, 0.6667, 0.2338], ["N", 0.8333, 1.0, 0.2338], ["N", 0.6667, 0.1667, 0.2338], ["N", 0.8333, 0.5, 0.2338], ["N", 0.0, 0.8333, 0.2338], ["N", 1.0, 0.3333, 0.2338], ["H", 0.3333, 1.0, 0.2554], ["H", 0.1667, 0.1667, 0.2554], ["H", 0.3333, 0.5, 0.2554], ["H", 0.5, 0.8333, 0.2554], ["H", 0.6667, 0.6667, 0.2554], ["H", 0.6667, 0.1667, 0.2554], ["H", 0.8333, 0.5, 0.2554], ["H", 0.0, 0.8333, 0.2554], ["H", 1.0, 0.3333, 0.2554], ["O", 0.2394, 0.2689, 0.923], ["O", 0.192, 0.1553, 0.6852], ["O", 0.7636, 0.4451, 0.9149], ["O", 0.4794, 0.9875, 0.9614], ["Al", 0.5457, 0.5831, 0.7928], ["Al", 0.7732, 0.5659, 0.8893], ["Al", 0.8253, 0.2923, 0.8415], ["Al", 0.6504, 0.465, 0.6497], ["O", 0.4694, 0.1248, 0.8711], ["O", 0.653, 0.5441, 0.7347], ["O", 0.384, 0.662, 0.6318], ["Al", 0.8986, 0.5557, 0.8314], ["Si", 0.5581, 0.1466, 0.6584], ["O", 0.8401, 0.1649, 0.6324], ["O", 0.2259, 0.5072, 0.9132], ["O", 0.4778, 0.8011, 0.6814], ["Al", 0.3015, 0.3168, 0.7523], ["Al", 0.5388, 0.3008, 0.8562], ["O", 0.4464, 0.6382, 0.8808], ["O", 0.9962, 0.5465, 0.9625], ["O", 0.9227, 0.1427, 0.9205], ["O", 0.1726, 0.1535, 0.7676], ["O", 0.3401, 0.8588, 0.7683], ["O", 0.0057, 0.0741, 0.9626], ["O", 0.7208, 0.3694, 0.8426], ["Al", 0.0921, 0.434, 0.8013], ["O", 0.9954, 0.0346, 0.6357], ["O", 0.2722, 0.0662, 0.9088], ["O", 0.3673, 0.6782, 0.7332], ["O", 0.8677, 0.2154, 0.7202], ["Al", 0.104, 0.7066, 0.881], ["O", 0.9206, 0.9648, 0.7375], ["O", 0.711, 0.7489, 0.8506], ["O", 0.23, 0.5806, 0.7902], ["O", 0.859, 0.229, 0.8713], ["O", 0.6541, 0.3051, 0.7613], ["O", 0.5999, 0.0072, 0.7205], ["O", 0.6831, 0.4687, 0.6844], ["O", 0.514, 0.4934, 0.6357], ["Si", 0.7999, 0.1177, 0.8958], ["O", 0.2881, 0.126, 0.6313], ["O", 0.9683, 0.3739, 0.7707], ["Al", 0.3201, 0.1392, 0.7029], ["O", 0.5116, 0.7094, 0.7792], ["O", 0.9549, 0.1264, 0.7929], ["O", 0.0811, 0.4886, 0.7122], ["O", 0.7819, 0.9999, 0.8334], ["Al", 0.3571, 0.4986, 0.6493], ["O", 0.6652, 0.5168, 0.9601], ["O", 0.1913, 0.8898, 0.8663], ["O", 0.1262, 0.0454, 0.8176], ["O", 0.3245, 0.6929, 0.9593], ["O", 0.8194, 0.6003, 0.6339], ["Si", 0.7614, 0.5827, 0.7093], ["O", 0.962, 0.9443, 0.8629], ["O", 0.7027, 0.9728, 0.778], ["O", 0.2002, 0.6351, 0.8697], ["Al", 0.3006, 0.527, 0.9455], ["O", 0.1612, 0.7437, 0.7206], ["O", 0.9794, 0.4419, 0.8278], ["O", 0.4781, 0.5402, 0.8269], ["O", 0.0475, 0.8326, 0.7653], ["O", 0.4505, 0.542, 0.9607], ["Al", 0.8106, 0.8778, 0.7098], ["O", 0.9951, 0.5004, 0.631], ["Si", 0.2764, 0.5507, 0.8806], ["O", 0.6938, 0.169, 0.6758], ["Si", 0.8043, 0.909, 0.8586], ["Al", 0.0686, 0.9087, 0.842], ["Al", 0.683, 0.8189, 0.7651], ["O", 0.9781, 0.7475, 0.8218], ["Al", 0.3341, 0.8459, 0.943], ["O", 0.3909, 0.274, 0.8387], ["O", 0.7653, 0.0993, 0.9663], ["O", 0.1775, 0.8242, 0.9618], ["Al", 0.0129, 0.3419, 0.7366], ["Si", 0.3295, 0.1967, 0.9301], ["O", 0.6763, 0.8704, 0.6339], ["Al", 0.5115, 0.8253, 0.7164], ["Si", 0.6468, 0.3931, 0.9384], ["O", 0.728, 0.8341, 0.9591], ["O", 0.2248, 0.0053, 0.7293], ["O", 0.3116, 0.1436, 0.9624], ["Si", 0.0328, 0.608, 0.7088], ["O", 0.2319, 0.4154, 0.8607], ["O", 0.1832, 0.3219, 0.8081], ["O", 0.6517, 0.8025, 0.7285], ["Al", 0.264, 0.5264, 0.7136], ["Al", 0.5069, 0.8326, 0.6473], ["O", 0.7724, 0.2051, 0.8075], ["O", 0.4025, 0.2785, 0.7286], ["Al", 0.3211, 0.3798, 0.8353], ["Al", 0.9031, 0.7105, 0.7869], ["Al", 0.0881, 0.2309, 0.9391], ["O", 0.7527, 0.9592, 0.8866], ["O", 0.676, 0.116, 0.9137], ["Al", 0.6388, 0.123, 0.948], ["O", 0.8243, 0.7394, 0.6967], ["Al", 0.7382, 0.6878, 0.9437], ["Al", 0.1737, 0.1614, 0.6495], ["O", 0.4945, 0.3047, 0.9244], ["O", 0.8856, 0.5599, 0.7244], ["Si", 0.0269, 0.6916, 0.9485], ["O", 0.4548, 0.4216, 0.7733], ["O", 0.0983, 0.7792, 0.6317], ["O", 0.2162, 0.3377, 0.634], ["O", 0.0551, 0.7068, 0.9159], ["Al", 0.5611, 0.3782, 0.7488], ["O", 0.3537, 0.8893, 0.9072], ["O", 0.1521, 0.374, 0.9631], ["O", 0.8485, 0.5288, 0.7938], ["Al", 0.3563, 0.7124, 0.771], ["Al", 0.8339, 0.0227, 0.6479], ["Si", 0.7946, 0.0681, 0.8028], ["O", 0.7996, 0.0035, 0.6857], ["Al", 0.8378, 0.0097, 0.9482], ["Al", 0.2131, 0.8579, 0.7484], ["O", 0.9064, 0.7282, 0.9607], ["Al", 0.0779, 0.99, 0.7475], ["O", 0.9977, 0.6253, 0.6768], ["O", 0.1933, 0.3764, 0.738], ["Si", 0.9839, 0.629, 0.6437], ["Si", 0.3357, 0.0001, 0.8867], ["Si", 0.1084, 0.1544, 0.7995], ["O", 0.6047, 0.4777, 0.8721], ["O", 0.739, 0.7098, 0.784], ["Al", 0.7997, 0.3541, 0.7809], ["O", 0.9248, 0.6112, 0.8678], ["O", 0.6605, 0.2841, 0.9613], ["O", 0.4421, 0.1326, 0.68], ["O", 0.3323, 0.4962, 0.6844], ["O", 0.6162, 0.2915, 0.6363], ["O", 0.5084, 0.0018, 0.6365], ["Al", 0.5587, 0.6066, 0.8612], ["O", 0.7603, 0.6935, 0.9085], ["Si", 0.7361, 0.1045, 0.7026]]}, "definitions": "The barrier for holes is the channel's valence edge less the insulator's, and that for electrons is the insulator's conduction edge less the channel's. By our own rule, the glass's valence edge passes over one filled level for every 20 anions, which in oxides usually puts it 0.2 to 0.7 eV under the highest, and with nitrogen can put it further. Its conduction edge passes over up to as many empty levels that are spread over fewer than ten atoms.", "run_times": ["r²SCAN and HSE06 on the channel's crystal (4 atoms): 11 s on 16 vCPUs (Intel Xeon).", "melt, quench and vibrations of the glass with PET-MAD, 6 runs (122 atoms): 1,939 to 2,261 s each on 4 vCPUs (AMD EPYC, Intel Xeon).", "r²SCAN relaxation of the glass in the DFT code, 6 runs (122 atoms): 97 to 336 s each on 16 vCPUs (AMD EPYC, Intel Xeon).", "levels of the glass in the DFT code, once with HSE06 and twice with dielectric-dependent PBE0, 6 runs (122 atoms): 254 to 381 s each on 16 vCPUs (Intel Xeon).", "melt and quench of the insulator on the channel with PET-MAD, 10 runs (304 atoms): 1,506 to 1,748 s each on 16 vCPUs (AMD EPYC).", "r²SCAN relaxation of the stack in the DFT code, 10 runs (394 atoms): 277 to 868 s each on 16 vCPUs (AMD EPYC, Intel Xeon)."]}